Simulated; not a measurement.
{"material": "amorphous NdScO₃ on 4H-SiC", "family": "amorphous insulators on GaN and silicon carbide", "design": {"channel": "4H-SiC", "host": "Sc", "guest": "Nd", "share": 0.5, "nitrogen": 0}, "what": "one periodic stack of amorphous NdScO₃ and 4H-SiC(0001), with two interfaces", "formula": "Nd19Sc19C120H24O69Si120", "method": "Quenched from the melt with the learned potential PET-MAD, and partly relaxed in r²SCAN (our DFT code) with the channel's inner planes held. The barriers use this stack's line-up, HSE06 edges for the channel, and dielectric-dependent PBE0 edges for the vibrating glass. The channel is two mirrored halves, whose backs are capped with hydrogen and face each other across a gap.", "check_against_measurements": {"summary": "Barriers for holes were compared with 18 photoemission values from three groups, mostly of simple oxides on GaN. A change of insulator within one group's values was 0.63 eV off, against 1.03 eV for predicting no change, but among the metal oxides alone it was hardly better than predicting no change. Barriers for electrons failed the same check (1.6 eV off, no better than no change), and oxynitrides, the interface's own dipole and the other properties are unchecked.", "properties": {"barrier for holes": {"bar": "missed, with an error in a change of 0.63 eV, where 0.5 was allowed and predicting no change gives 1.03", "least_change_taken_as_resolved": "0.65 eV"}}, "failed": {"barrier for electrons": "an error in a change of 1.63 eV, against a bar of 0.50 and 1.60 for predicting no change"}}, "known_limit": "Against 12 measured cases on GaN and SiC, ten of this method's conduction edges were within about 0.8 eV, as often high as low. MgO's was about 3 eV too low, and that of an oxide of Al and Ti 1.5 eV too high. So a change in the barrier for electrons between insulators was no better than predicting none. Where our DFT code holds a lanthanide's 4f shell in the core, it uses pslibrary's PAW files with an added f projector. That projector was set by agreement with VASP, so a repeat in VASP isn't wholly independent.", "caveats": ["The learned potential treated Nd as La. DFT has Nd with its 4f shell in the core, so the edges leave out any 4f levels.", "By our own rule, a cell is partly crystallised if its cations' strongest Bragg peak is over half a perfect crystal's. Glassy ones have 0.15 to 0.4 of it, and some lie between.", "The hybrid's gaps of these glasses can miss those of real films by about 2 eV either way. Silica's is 9.9 eV against a measured 8.9 (Afanas'ev and Stesmans, 2000), and MgO's barriers on GaN are 2.3 eV for holes and 0.1 for electrons, against a measured 1.2 and 2.8 (Supardan and colleagues, 2019)."], "quench_ps": 13.8, "partly_crystallised": false, "strongest_bragg_peak_of_the_cations": 0.452, "barriers_ev": {"electrons": 0.181, "holes": 2.043}, "r2scan_gap_at_one_k_point_ev": 2.101, "largest_force_left_ev_angstrom": 0.364, "structure_from_learned_potential": {"lattice_angstrom": [[9.228, 5.328, 0.0], [-9.228, 5.328, 0.0], [0.0, 0.0, 46.061]], "sites_fractional": [["Si", 0.9954, 0.5017, 0.5966], ["Si", 0.1627, 0.835, 0.5969], ["Si", 0.0027, 0.0031, 0.5955], ["Si", 0.168, 0.3348, 0.5972], ["Si", 0.3267, 0.6658, 0.5929], ["Si", 0.3366, 0.1706, 0.5946], ["Si", 0.5006, 0.4973, 0.5928], ["Si", 0.6645, 0.8329, 0.5933], ["Si", 0.4967, 0.9967, 0.593], ["Si", 0.6675, 0.3309, 0.5952], ["Si", 0.831, 0.6683, 0.5958], ["Si", 0.8346, 0.1675, 0.597], ["C", 0.1612, 0.6677, 0.5818], ["C", 0.3303, 0.9994, 0.5817], ["C", 0.1682, 0.1699, 0.5818], ["C", 0.3323, 0.4996, 0.5815], ["C", 0.4968, 0.8308, 0.5801], ["C", 0.5033, 0.3332, 0.5805], ["C", 0.6658, 0.6669, 0.5807], ["C", 0.8337, 0.0016, 0.5822], ["C", 0.6677, 0.1648, 0.5816], ["C", 0.8309, 0.5005, 0.582], ["C", 0.9985, 0.8345, 0.582], ["C", 0.0, 0.3349, 0.5832], ["Si", 0.165, 0.6669, 0.5405], ["Si", 0.332, 0.9995, 0.5404], ["Si", 0.1668, 0.1674, 0.5407], ["Si", 0.3326, 0.4993, 0.5402], ["Si", 0.4994, 0.8327, 0.5395], ["Si", 0.5008, 0.3332, 0.5399], ["Si", 0.6669, 0.6667, 0.5399], ["Si", 0.8338, 0.0008, 0.5406], ["Si", 0.6674, 0.1667, 0.5404], ["Si", 0.833, 0.5002, 0.5407], ["Si", 1.0, 0.8335, 0.5408], ["Si", 0.9999, 0.3335, 0.5413], ["C", 0.1667, 0.5, 0.5267], ["C", 0.3333, 0.8333, 0.5267], ["C", 0.1667, 1.0, 0.5267], ["C", 0.3333, 0.3333, 0.5267], ["C", 0.5, 0.6667, 0.5267], ["C", 0.5, 0.1667, 0.5267], ["C", 0.6667, 0.5, 0.5267], ["C", 0.8333, 0.8333, 0.5267], ["C", 0.6667, 1.0, 0.5267], ["C", 0.8333, 0.3333, 0.5267], ["C", 0.0, 0.6667, 0.5267], ["C", 0.0, 0.1667, 0.5267], ["Si", 0.1667, 0.5, 0.4856], ["Si", 0.3333, 0.8333, 0.4856], ["Si", 0.1667, 1.0, 0.4856], ["Si", 0.3333, 0.3333, 0.4856], ["Si", 0.5, 0.6667, 0.4856], ["Si", 0.5, 0.1667, 0.4856], ["Si", 0.6667, 0.5, 0.4856], ["Si", 0.8333, 0.8333, 0.4856], ["Si", 0.6667, 1.0, 0.4856], ["Si", 0.8333, 0.3333, 0.4856], ["Si", 0.0, 0.6667, 0.4856], ["Si", 0.0, 0.1667, 0.4856], ["C", 0.1667, 0.6667, 0.4719], ["C", 0.3333, 0.0, 0.4719], ["C", 0.1667, 0.1667, 0.4719], ["C", 0.3333, 0.5, 0.4719], ["C", 0.5, 0.8333, 0.4719], ["C", 0.5, 0.3333, 0.4719], ["C", 0.6667, 0.6667, 0.4719], ["C", 0.8333, 0.0, 0.4719], ["C", 0.6667, 0.1667, 0.4719], ["C", 0.8333, 0.5, 0.4719], ["C", 0.0, 0.8333, 0.4719], ["C", 0.0, 0.3333, 0.4719], ["Si", 0.1667, 0.6667, 0.431], ["Si", 0.3333, 0.0, 0.431], ["Si", 0.1667, 0.1667, 0.431], ["Si", 0.3333, 0.5, 0.431], ["Si", 0.5, 0.8333, 0.431], ["Si", 0.5, 0.3333, 0.431], ["Si", 0.6667, 0.6667, 0.431], ["Si", 0.8333, 0.0, 0.431], ["Si", 0.6667, 0.1667, 0.431], ["Si", 0.8333, 0.5, 0.431], ["Si", 0.0, 0.8333, 0.431], ["Si", 0.0, 0.3333, 0.431], ["C", 1.0, 0.5, 0.4174], ["C", 0.1667, 0.8333, 0.4174], ["C", 0.0, 0.0, 0.4174], ["C", 0.1667, 0.3333, 0.4174], ["C", 0.3333, 0.6667, 0.4174], ["C", 0.3333, 0.1667, 0.4174], ["C", 0.5, 0.5, 0.4174], ["C", 0.6667, 0.8333, 0.4174], ["C", 0.5, 1.0, 0.4174], ["C", 0.6667, 0.3333, 0.4174], ["C", 0.8333, 0.6667, 0.4174], ["C", 0.8333, 0.1667, 0.4174], ["Si", 1.0, 0.5, 0.3763], ["Si", 0.1667, 0.8333, 0.3763], ["Si", 0.0, 0.0, 0.3763], ["Si", 0.1667, 0.3333, 0.3763], ["Si", 0.3333, 0.6667, 0.3763], ["Si", 0.3333, 0.1667, 0.3763], ["Si", 0.5, 0.5, 0.3763], ["Si", 0.6667, 0.8333, 0.3763], ["Si", 0.5, 1.0, 0.3763], ["Si", 0.6667, 0.3333, 0.3763], ["Si", 0.8333, 0.6667, 0.3763], ["Si", 0.8333, 0.1667, 0.3763], ["C", 0.1667, 0.6667, 0.3626], ["C", 0.3333, 0.0, 0.3626], ["C", 0.1667, 0.1667, 0.3626], ["C", 0.3333, 0.5, 0.3626], ["C", 0.5, 0.8333, 0.3626], ["C", 0.5, 0.3333, 0.3626], ["C", 0.6667, 0.6667, 0.3626], ["C", 0.8333, 0.0, 0.3626], ["C", 0.6667, 0.1667, 0.3626], ["C", 0.8333, 0.5, 0.3626], ["C", 0.0, 0.8333, 0.3626], ["C", 0.0, 0.3333, 0.3626], ["H", 0.1667, 0.6667, 0.3394], ["H", 0.3333, 0.0, 0.3394], ["H", 0.1667, 0.1667, 0.3394], ["H", 0.3333, 0.5, 0.3394], ["H", 0.5, 0.8333, 0.3394], ["H", 0.5, 0.3333, 0.3394], ["H", 0.6667, 0.6667, 0.3394], ["H", 0.8333, 0.0, 0.3394], ["H", 0.6667, 0.1667, 0.3394], ["H", 0.8333, 0.5, 0.3394], ["H", 0.0, 0.8333, 0.3394], ["H", 0.0, 0.3333, 0.3394], ["Si", 0.9993, 0.5025, 0.9976], ["Si", 0.1677, 0.8376, 0.9983], ["Si", 0.0006, 0.0015, 0.0002], ["Si", 0.1656, 0.3338, 0.9997], ["Si", 0.3334, 0.6654, 0.9994], ["Si", 0.3356, 0.1699, 0.0008], ["Si", 0.5048, 0.5025, 0.9998], ["Si", 0.6659, 0.836, 0.0005], ["Si", 0.4997, 0.0006, 0.0011], ["Si", 0.6677, 0.337, 0.001], ["Si", 0.8364, 0.6734, 0.0008], ["Si", 0.8319, 0.167, 0.9995], ["C", 0.1665, 0.6682, 0.012], ["C", 0.3336, 0.0015, 0.0137], ["C", 0.1669, 0.1684, 0.0133], ["C", 0.3342, 0.4995, 0.0132], ["C", 0.4988, 0.8333, 0.0135], ["C", 0.5015, 0.3358, 0.0143], ["C", 0.6682, 0.6705, 0.0138], ["C", 0.8336, 0.0017, 0.0137], ["C", 0.6669, 0.1684, 0.0138], ["C", 0.8354, 0.504, 0.0131], ["C", 0.0029, 0.8371, 0.0139], ["C", 0.9993, 0.3355, 0.0124], ["Si", 0.1663, 0.6667, 0.0538], ["Si", 0.3331, 0.9999, 0.0547], ["Si", 0.1666, 0.167, 0.0546], ["Si", 0.3333, 0.4997, 0.0544], ["Si", 0.4995, 0.833, 0.0547], ["Si", 0.5002, 0.3338, 0.055], ["Si", 0.6668, 0.6673, 0.0548], ["Si", 0.8334, 0.0003, 0.0547], ["Si", 0.6668, 0.167, 0.0548], ["Si", 0.8342, 0.5008, 0.0545], ["Si", 0.0008, 0.834, 0.0547], ["Si", 0.9999, 0.3341, 0.0541], ["C", 0.1667, 0.5, 0.0682], ["C", 0.3333, 0.8333, 0.0682], ["C", 0.1667, 1.0, 0.0682], ["C", 0.3333, 0.3333, 0.0682], ["C", 0.5, 0.6667, 0.0682], ["C", 0.5, 0.1667, 0.0682], ["C", 0.6667, 0.5, 0.0682], ["C", 0.8333, 0.8333, 0.0682], ["C", 0.6667, 1.0, 0.0682], ["C", 0.8333, 0.3333, 0.0682], ["C", 0.0, 0.6667, 0.0682], ["C", 0.0, 0.1667, 0.0682], ["Si", 0.1667, 0.5, 0.1093], ["Si", 0.3333, 0.8333, 0.1093], ["Si", 0.1667, 1.0, 0.1093], ["Si", 0.3333, 0.3333, 0.1093], ["Si", 0.5, 0.6667, 0.1093], ["Si", 0.5, 0.1667, 0.1093], ["Si", 0.6667, 0.5, 0.1093], ["Si", 0.8333, 0.8333, 0.1093], ["Si", 0.6667, 1.0, 0.1093], ["Si", 0.8333, 0.3333, 0.1093], ["Si", 0.0, 0.6667, 0.1093], ["Si", 0.0, 0.1667, 0.1093], ["C", 0.1667, 0.6667, 0.123], ["C", 0.3333, 0.0, 0.123], ["C", 0.1667, 0.1667, 0.123], ["C", 0.3333, 0.5, 0.123], ["C", 0.5, 0.8333, 0.123], ["C", 0.5, 0.3333, 0.123], ["C", 0.6667, 0.6667, 0.123], ["C", 0.8333, 0.0, 0.123], ["C", 0.6667, 0.1667, 0.123], ["C", 0.8333, 0.5, 0.123], ["C", 0.0, 0.8333, 0.123], ["C", 0.0, 0.3333, 0.123], ["Si", 0.1667, 0.6667, 0.164], ["Si", 0.3333, 0.0, 0.164], ["Si", 0.1667, 0.1667, 0.164], ["Si", 0.3333, 0.5, 0.164], ["Si", 0.5, 0.8333, 0.164], ["Si", 0.5, 0.3333, 0.164], ["Si", 0.6667, 0.6667, 0.164], ["Si", 0.8333, 0.0, 0.164], ["Si", 0.6667, 0.1667, 0.164], ["Si", 0.8333, 0.5, 0.164], ["Si", 0.0, 0.8333, 0.164], ["Si", 0.0, 0.3333, 0.164], ["C", 1.0, 0.5, 0.1775], ["C", 0.1667, 0.8333, 0.1775], ["C", 0.0, 0.0, 0.1775], ["C", 0.1667, 0.3333, 0.1775], ["C", 0.3333, 0.6667, 0.1775], ["C", 0.3333, 0.1667, 0.1775], ["C", 0.5, 0.5, 0.1775], ["C", 0.6667, 0.8333, 0.1775], ["C", 0.5, 1.0, 0.1775], ["C", 0.6667, 0.3333, 0.1775], ["C", 0.8333, 0.6667, 0.1775], ["C", 0.8333, 0.1667, 0.1775], ["Si", 1.0, 0.5, 0.2187], ["Si", 0.1667, 0.8333, 0.2187], ["Si", 0.0, 0.0, 0.2187], ["Si", 0.1667, 0.3333, 0.2187], ["Si", 0.3333, 0.6667, 0.2187], ["Si", 0.3333, 0.1667, 0.2187], ["Si", 0.5, 0.5, 0.2187], ["Si", 0.6667, 0.8333, 0.2187], ["Si", 0.5, 1.0, 0.2187], ["Si", 0.6667, 0.3333, 0.2187], ["Si", 0.8333, 0.6667, 0.2187], ["Si", 0.8333, 0.1667, 0.2187], ["C", 0.1667, 0.6667, 0.2323], ["C", 0.3333, 0.0, 0.2323], ["C", 0.1667, 0.1667, 0.2323], ["C", 0.3333, 0.5, 0.2323], ["C", 0.5, 0.8333, 0.2323], ["C", 0.5, 0.3333, 0.2323], ["C", 0.6667, 0.6667, 0.2323], ["C", 0.8333, 0.0, 0.2323], ["C", 0.6667, 0.1667, 0.2323], ["C", 0.8333, 0.5, 0.2323], ["C", 0.0, 0.8333, 0.2323], ["C", 0.0, 0.3333, 0.2323], ["H", 0.1667, 0.6667, 0.2556], ["H", 0.3333, 0.0, 0.2556], ["H", 0.1667, 0.1667, 0.2556], ["H", 0.3333, 0.5, 0.2556], ["H", 0.5, 0.8333, 0.2556], ["H", 0.5, 0.3333, 0.2556], ["H", 0.6667, 0.6667, 0.2556], ["H", 0.8333, 0.0, 0.2556], ["H", 0.6667, 0.1667, 0.2556], ["H", 0.8333, 0.5, 0.2556], ["H", 0.0, 0.8333, 0.2556], ["H", 0.0, 0.3333, 0.2556], ["O", 0.014, 0.8601, 0.6875], ["O", 0.1711, 0.847, 0.9631], ["O", 0.2489, 0.5201, 0.8398], ["O", 0.4844, 0.8738, 0.9078], ["Nd", 0.6996, 0.6185, 0.7344], ["Nd", 0.4505, 0.432, 0.8164], ["O", 0.8407, 0.6893, 0.9652], ["Nd", 0.1981, 0.0947, 0.6668], ["Sc", 0.1076, 0.053, 0.846], ["O", 0.6496, 0.4013, 0.8105], ["O", 0.2744, 0.8173, 0.8608], ["Nd", 0.1369, 0.7015, 0.735], ["O", 0.3703, 0.0703, 0.911], ["O", 0.934, 0.0632, 0.8336], ["O", 0.0831, 0.9409, 0.8817], ["O", 0.8319, 0.1659, 0.6337], ["O", 0.646, 0.877, 0.8622], ["O", 0.4764, 0.6342, 0.7427], ["Sc", 0.4706, 0.7402, 0.7806], ["O", 0.6677, 0.3151, 0.631], ["Sc", 0.2061, 0.0669, 0.7786], ["O", 0.1637, 0.3326, 0.9634], ["O", 0.8813, 0.2702, 0.7887], ["Sc", 0.9536, 0.6766, 0.6635], ["O", 0.0381, 0.6335, 0.827], ["O", 0.4844, 0.5705, 0.8653], ["O", 0.3211, 0.6657, 0.629], ["O", 0.2747, 0.2513, 0.8483], ["O", 0.7439, 0.6917, 0.9114], ["Sc", 0.6545, 0.9963, 0.935], ["O", 0.7562, 0.8355, 0.7125], ["Nd", 0.2443, 0.7441, 0.927], ["O", 0.0389, 0.1361, 0.6966], ["O", 0.1094, 0.6396, 0.6832], ["Nd", 0.4996, 0.0433, 0.8753], ["O", 0.9873, 0.5074, 0.6323], ["O", 0.6618, 0.2498, 0.7498], ["O", 0.3682, 0.2957, 0.7032], ["O", 0.1149, 0.9292, 0.8137], ["O", 0.6477, 0.9981, 0.6842], ["Nd", 0.4431, 0.106, 0.7288], ["Sc", 0.9877, 0.9556, 0.7265], ["Sc", 0.0423, 0.7399, 0.8663], ["O", 0.254, 0.7024, 0.7773], ["O", 0.5142, 0.5058, 0.9645], ["Sc", 0.255, 0.8232, 0.8112], ["O", 0.3318, 0.2849, 0.7748], ["O", 0.6719, 0.1799, 0.9148], ["O", 0.8747, 0.8135, 0.7619], ["O", 0.4534, 0.8434, 0.8189], ["O", 0.1574, 0.8361, 0.6329], ["O", 0.7371, 0.1825, 0.848], ["Nd", 0.6204, 0.176, 0.7999], ["O", 0.7692, 0.5482, 0.6905], ["O", 0.8242, 0.1605, 0.964], ["Sc", 0.826, 0.0767, 0.8681], ["O", 0.052, 0.4205, 0.7252], ["Sc", 0.4125, 0.7224, 0.8549], ["Nd", 0.0584, 0.4066, 0.6672], ["O", 0.3516, 0.1873, 0.6295], ["Sc", 0.8243, 0.8481, 0.9409], ["Nd", 0.1759, 0.0881, 0.9254], ["O", 0.502, 0.4942, 0.6288], ["Nd", 0.8283, 0.952, 0.6663], ["Sc", 0.6377, 0.1281, 0.6539], ["Nd", 0.0006, 0.3969, 0.8328], ["Sc", 0.4819, 0.6523, 0.6459], ["O", 0.377, 0.8664, 0.7176], ["O", 0.4774, 0.1311, 0.6785], ["Nd", 0.5573, 0.3835, 0.6666], ["O", 0.3124, 0.3254, 0.9124], ["O", 0.236, 0.5263, 0.9098], ["Nd", 0.8312, 0.9893, 0.7869], ["O", 0.8262, 0.6712, 0.6312], ["O", 0.4932, 0.983, 0.6284], ["O", 0.9902, 0.5002, 0.9614], ["O", 0.3359, 0.6551, 0.9639], ["O", 0.5048, 0.0025, 0.965], ["O", 0.653, 0.8244, 0.6291], ["O", 0.3442, 0.1725, 0.9653], ["Sc", 0.3458, 0.4811, 0.9417], ["O", 0.8972, 0.5584, 0.7566], ["Sc", 0.5566, 0.8315, 0.7182], ["Nd", 0.7954, 0.5232, 0.9299], ["Sc", 0.6894, 0.7199, 0.8719], ["Nd", 0.9825, 0.3192, 0.928], ["Sc", 0.8768, 0.3647, 0.7511], ["O", 0.1824, 0.9713, 0.7391], ["Sc", 0.5076, 0.167, 0.9434], ["O", 0.8426, 0.7046, 0.8512], ["O", 0.9979, 0.9974, 0.9645], ["O", 0.0427, 0.1098, 0.7594], ["Sc", 0.2611, 0.4011, 0.8768], ["O", 0.6149, 0.926, 0.7615], ["O", 0.3742, 0.0301, 0.7874], ["Nd", 0.3318, 0.834, 0.6667], ["O", 0.0104, 0.0135, 0.6309], ["O", 0.6678, 0.8465, 0.9643], ["O", 0.1724, 0.3428, 0.633], ["O", 0.6061, 0.6747, 0.7995], ["Nd", 0.2244, 0.3379, 0.7351], ["O", 0.8333, 0.0125, 0.9131], ["O", 0.0241, 0.2794, 0.8777], ["Nd", 0.8472, 0.6478, 0.8033], ["O", 0.6649, 0.3402, 0.9653], ["O", 0.0001, 0.6095, 0.9002], ["O", 0.4443, 0.6841, 0.6843]]}, "structure_after_r2scan": {"lattice_angstrom": [[9.228, 5.328, 0.0], [-9.228, 5.328, 0.0], [0.0, 0.0, 46.061]], "sites_fractional": [["Si", 0.9965, 0.5021, 0.5968], ["Si", 0.1666, 0.8374, 0.5972], ["Si", 0.0026, 0.0027, 0.596], ["Si", 0.1687, 0.3354, 0.5974], ["Si", 0.3292, 0.6664, 0.5936], ["Si", 0.3374, 0.1717, 0.595], ["Si", 0.5022, 0.4982, 0.5933], ["Si", 0.6699, 0.8359, 0.593], ["Si", 0.4988, 0.9957, 0.594], ["Si", 0.668, 0.3308, 0.5957], ["Si", 0.8336, 0.6687, 0.5964], ["Si", 0.8362, 0.1682, 0.597], ["C", 0.1636, 0.6685, 0.5824], ["C", 0.3337, 0.0012, 0.5821], ["C", 0.1683, 0.1695, 0.5822], ["C", 0.3337, 0.5001, 0.5818], ["C", 0.4993, 0.8311, 0.5804], ["C", 0.5041, 0.334, 0.5809], ["C", 0.668, 0.6675, 0.581], ["C", 0.8366, 0.0037, 0.5818], ["C", 0.6682, 0.1648, 0.5821], ["C", 0.8317, 0.5003, 0.5823], ["C", 0.0006, 0.8351, 0.5824], ["C", 0.0011, 0.3359, 0.5833], ["Si", 0.1654, 0.667, 0.5408], ["Si", 0.3327, 0.9998, 0.5407], ["Si", 0.1666, 0.1672, 0.5409], ["Si", 0.3329, 0.4995, 0.5404], ["Si", 0.4996, 0.8327, 0.5398], ["Si", 0.5011, 0.3333, 0.5401], ["Si", 0.6672, 0.6666, 0.5401], ["Si", 0.8343, 0.0013, 0.5405], ["Si", 0.6673, 0.1665, 0.5407], ["Si", 0.8329, 0.5, 0.5409], ["Si", 0.0003, 0.8336, 0.541], ["Si", 0.0, 0.3336, 0.5413], ["C", 0.1667, 0.5, 0.5267], ["C", 0.3333, 0.8333, 0.5267], ["C", 0.1667, 1.0, 0.5267], ["C", 0.3333, 0.3333, 0.5267], ["C", 0.5, 0.6667, 0.5267], ["C", 0.5, 0.1667, 0.5267], ["C", 0.6667, 0.5, 0.5267], ["C", 0.8333, 0.8333, 0.5267], ["C", 0.6667, 1.0, 0.5267], ["C", 0.8333, 0.3333, 0.5267], ["C", 0.0, 0.6667, 0.5267], ["C", 0.0, 0.1667, 0.5267], ["Si", 0.1667, 0.5, 0.4856], ["Si", 0.3333, 0.8333, 0.4856], ["Si", 0.1667, 1.0, 0.4856], ["Si", 0.3333, 0.3333, 0.4856], ["Si", 0.5, 0.6667, 0.4856], ["Si", 0.5, 0.1667, 0.4856], ["Si", 0.6667, 0.5, 0.4856], ["Si", 0.8333, 0.8333, 0.4856], ["Si", 0.6667, 1.0, 0.4856], ["Si", 0.8333, 0.3333, 0.4856], ["Si", 0.0, 0.6667, 0.4856], ["Si", 0.0, 0.1667, 0.4856], ["C", 0.1667, 0.6667, 0.4719], ["C", 0.3333, 0.0, 0.4719], ["C", 0.1667, 0.1667, 0.4719], ["C", 0.3333, 0.5, 0.4719], ["C", 0.5, 0.8333, 0.4719], ["C", 0.5, 0.3333, 0.4719], ["C", 0.6667, 0.6667, 0.4719], ["C", 0.8333, 0.0, 0.4719], ["C", 0.6667, 0.1667, 0.4719], ["C", 0.8333, 0.5, 0.4719], ["C", 0.0, 0.8333, 0.4719], ["C", 0.0, 0.3333, 0.4719], ["Si", 0.1667, 0.6667, 0.431], ["Si", 0.3333, 0.0, 0.431], ["Si", 0.1667, 0.1667, 0.431], ["Si", 0.3333, 0.5, 0.431], ["Si", 0.5, 0.8333, 0.431], ["Si", 0.5, 0.3333, 0.431], ["Si", 0.6667, 0.6667, 0.431], ["Si", 0.8333, 0.0, 0.431], ["Si", 0.6667, 0.1667, 0.431], ["Si", 0.8333, 0.5, 0.431], ["Si", 0.0, 0.8333, 0.431], ["Si", 0.0, 0.3333, 0.431], ["C", 1.0, 0.5, 0.4174], ["C", 0.1667, 0.8333, 0.4174], ["C", 0.0, 0.0, 0.4174], ["C", 0.1667, 0.3333, 0.4174], ["C", 0.3333, 0.6667, 0.4174], ["C", 0.3333, 0.1667, 0.4174], ["C", 0.5, 0.5, 0.4174], ["C", 0.6667, 0.8333, 0.4174], ["C", 0.5, 1.0, 0.4174], ["C", 0.6667, 0.3333, 0.4174], ["C", 0.8333, 0.6667, 0.4174], ["C", 0.8333, 0.1667, 0.4174], ["Si", 1.0, 0.5, 0.3763], ["Si", 0.1667, 0.8333, 0.3763], ["Si", 0.0, 0.0, 0.3763], ["Si", 0.1667, 0.3333, 0.3763], ["Si", 0.3333, 0.6667, 0.3763], ["Si", 0.3333, 0.1667, 0.3763], ["Si", 0.5, 0.5, 0.3763], ["Si", 0.6667, 0.8333, 0.3763], ["Si", 0.5, 1.0, 0.3763], ["Si", 0.6667, 0.3333, 0.3763], ["Si", 0.8333, 0.6667, 0.3763], ["Si", 0.8333, 0.1667, 0.3763], ["C", 0.1667, 0.6667, 0.3626], ["C", 0.3333, 0.0, 0.3626], ["C", 0.1667, 0.1667, 0.3626], ["C", 0.3333, 0.5, 0.3626], ["C", 0.5, 0.8333, 0.3626], ["C", 0.5, 0.3333, 0.3626], ["C", 0.6667, 0.6667, 0.3626], ["C", 0.8333, 0.0, 0.3626], ["C", 0.6667, 0.1667, 0.3626], ["C", 0.8333, 0.5, 0.3626], ["C", 0.0, 0.8333, 0.3626], ["C", 0.0, 0.3333, 0.3626], ["H", 0.1667, 0.6667, 0.3394], ["H", 0.3333, 0.0, 0.3394], ["H", 0.1667, 0.1667, 0.3394], ["H", 0.3333, 0.5, 0.3394], ["H", 0.5, 0.8333, 0.3394], ["H", 0.5, 0.3333, 0.3394], ["H", 0.6667, 0.6667, 0.3394], ["H", 0.8333, 0.0, 0.3394], ["H", 0.6667, 0.1667, 0.3394], ["H", 0.8333, 0.5, 0.3394], ["H", 0.0, 0.8333, 0.3394], ["H", 0.0, 0.3333, 0.3394], ["Si", 0.9995, 0.4974, 0.9973], ["Si", 0.1681, 0.8343, 0.9971], ["Si", 0.9985, 0.9975, 0.9992], ["Si", 0.1642, 0.3321, 0.0001], ["Si", 0.3321, 0.661, 0.9988], ["Si", 0.3351, 0.1664, 0.0], ["Si", 0.5006, 0.4978, 0.9993], ["Si", 0.6648, 0.8321, 0.0002], ["Si", 0.4996, 0.9998, 0.0009], ["Si", 0.6668, 0.3348, 0.001], ["Si", 0.8354, 0.6689, 0.0007], ["Si", 0.8309, 0.1635, 1.0], ["C", 0.1662, 0.6655, 0.0113], ["C", 0.3323, 0.9984, 0.0133], ["C", 0.1658, 0.1651, 0.0126], ["C", 0.3331, 0.4974, 0.0135], ["C", 0.4977, 0.8308, 0.0129], ["C", 0.5, 0.3329, 0.014], ["C", 0.6663, 0.6662, 0.0132], ["C", 0.8326, 0.9979, 0.0135], ["C", 0.6665, 0.1668, 0.0139], ["C", 0.8355, 0.501, 0.0129], ["C", 0.0029, 0.8341, 0.0131], ["C", 0.9978, 0.332, 0.0129], ["Si", 0.1662, 0.6664, 0.0535], ["Si", 0.3326, 0.9992, 0.0543], ["Si", 0.1664, 0.1662, 0.0542], ["Si", 0.3332, 0.4995, 0.0544], ["Si", 0.4992, 0.8325, 0.0544], ["Si", 0.4997, 0.3332, 0.0547], ["Si", 0.6664, 0.6665, 0.0545], ["Si", 0.8334, 0.9995, 0.0545], ["Si", 0.6666, 0.1667, 0.0548], ["Si", 0.8343, 0.5003, 0.0543], ["Si", 0.0011, 0.8338, 0.0543], ["Si", 0.9995, 0.3335, 0.0542], ["C", 0.1667, 0.5, 0.0682], ["C", 0.3333, 0.8333, 0.0682], ["C", 0.1667, 1.0, 0.0682], ["C", 0.3333, 0.3333, 0.0682], ["C", 0.5, 0.6667, 0.0682], ["C", 0.5, 0.1667, 0.0682], ["C", 0.6667, 0.5, 0.0682], ["C", 0.8333, 0.8333, 0.0682], ["C", 0.6667, 1.0, 0.0682], ["C", 0.8333, 0.3333, 0.0682], ["C", 0.0, 0.6667, 0.0682], ["C", 0.0, 0.1667, 0.0682], ["Si", 0.1667, 0.5, 0.1093], ["Si", 0.3333, 0.8333, 0.1093], ["Si", 0.1667, 1.0, 0.1093], ["Si", 0.3333, 0.3333, 0.1093], ["Si", 0.5, 0.6667, 0.1093], ["Si", 0.5, 0.1667, 0.1093], ["Si", 0.6667, 0.5, 0.1093], ["Si", 0.8333, 0.8333, 0.1093], ["Si", 0.6667, 1.0, 0.1093], ["Si", 0.8333, 0.3333, 0.1093], ["Si", 0.0, 0.6667, 0.1093], ["Si", 0.0, 0.1667, 0.1093], ["C", 0.1667, 0.6667, 0.123], ["C", 0.3333, 0.0, 0.123], ["C", 0.1667, 0.1667, 0.123], ["C", 0.3333, 0.5, 0.123], ["C", 0.5, 0.8333, 0.123], ["C", 0.5, 0.3333, 0.123], ["C", 0.6667, 0.6667, 0.123], ["C", 0.8333, 0.0, 0.123], ["C", 0.6667, 0.1667, 0.123], ["C", 0.8333, 0.5, 0.123], ["C", 0.0, 0.8333, 0.123], ["C", 0.0, 0.3333, 0.123], ["Si", 0.1667, 0.6667, 0.164], ["Si", 0.3333, 0.0, 0.164], ["Si", 0.1667, 0.1667, 0.164], ["Si", 0.3333, 0.5, 0.164], ["Si", 0.5, 0.8333, 0.164], ["Si", 0.5, 0.3333, 0.164], ["Si", 0.6667, 0.6667, 0.164], ["Si", 0.8333, 0.0, 0.164], ["Si", 0.6667, 0.1667, 0.164], ["Si", 0.8333, 0.5, 0.164], ["Si", 0.0, 0.8333, 0.164], ["Si", 0.0, 0.3333, 0.164], ["C", 1.0, 0.5, 0.1775], ["C", 0.1667, 0.8333, 0.1775], ["C", 0.0, 0.0, 0.1775], ["C", 0.1667, 0.3333, 0.1775], ["C", 0.3333, 0.6667, 0.1775], ["C", 0.3333, 0.1667, 0.1775], ["C", 0.5, 0.5, 0.1775], ["C", 0.6667, 0.8333, 0.1775], ["C", 0.5, 1.0, 0.1775], ["C", 0.6667, 0.3333, 0.1775], ["C", 0.8333, 0.6667, 0.1775], ["C", 0.8333, 0.1667, 0.1775], ["Si", 1.0, 0.5, 0.2187], ["Si", 0.1667, 0.8333, 0.2187], ["Si", 0.0, 0.0, 0.2187], ["Si", 0.1667, 0.3333, 0.2187], ["Si", 0.3333, 0.6667, 0.2187], ["Si", 0.3333, 0.1667, 0.2187], ["Si", 0.5, 0.5, 0.2187], ["Si", 0.6667, 0.8333, 0.2187], ["Si", 0.5, 1.0, 0.2187], ["Si", 0.6667, 0.3333, 0.2187], ["Si", 0.8333, 0.6667, 0.2187], ["Si", 0.8333, 0.1667, 0.2187], ["C", 0.1667, 0.6667, 0.2323], ["C", 0.3333, 0.0, 0.2323], ["C", 0.1667, 0.1667, 0.2323], ["C", 0.3333, 0.5, 0.2323], ["C", 0.5, 0.8333, 0.2323], ["C", 0.5, 0.3333, 0.2323], ["C", 0.6667, 0.6667, 0.2323], ["C", 0.8333, 0.0, 0.2323], ["C", 0.6667, 0.1667, 0.2323], ["C", 0.8333, 0.5, 0.2323], ["C", 0.0, 0.8333, 0.2323], ["C", 0.0, 0.3333, 0.2323], ["H", 0.1667, 0.6667, 0.2556], ["H", 0.3333, 0.0, 0.2556], ["H", 0.1667, 0.1667, 0.2556], ["H", 0.3333, 0.5, 0.2556], ["H", 0.5, 0.8333, 0.2556], ["H", 0.5, 0.3333, 0.2556], ["H", 0.6667, 0.6667, 0.2556], ["H", 0.8333, 0.0, 0.2556], ["H", 0.6667, 0.1667, 0.2556], ["H", 0.8333, 0.5, 0.2556], ["H", 0.0, 0.8333, 0.2556], ["H", 0.0, 0.3333, 0.2556], ["O", 0.0252, 0.8367, 0.6886], ["O", 0.1744, 0.8418, 0.9612], ["O", 0.2228, 0.4828, 0.8416], ["O", 0.4744, 0.8844, 0.9103], ["Nd", 0.6779, 0.6139, 0.7341], ["Nd", 0.4609, 0.381, 0.8135], ["O", 0.8396, 0.6798, 0.965], ["Nd", 0.1889, 0.0611, 0.6642], ["Sc", 0.0856, 0.0107, 0.8467], ["O", 0.6617, 0.3636, 0.8105], ["O", 0.2729, 0.7916, 0.8617], ["Nd", 0.1511, 0.6817, 0.735], ["O", 0.396, 0.1224, 0.9067], ["O", 0.907, 0.0155, 0.8358], ["O", 0.089, 0.9108, 0.8833], ["O", 0.8347, 0.1673, 0.6338], ["O", 0.6297, 0.8194, 0.8682], ["O", 0.487, 0.6511, 0.7381], ["Sc", 0.4768, 0.7102, 0.7807], ["O", 0.6654, 0.3127, 0.6317], ["Sc", 0.2109, 0.0289, 0.781], ["O", 0.1597, 0.3356, 0.9643], ["O", 0.885, 0.2324, 0.7879], ["Sc", 0.9397, 0.6511, 0.6649], ["O", 0.0386, 0.6043, 0.8265], ["O", 0.4748, 0.51, 0.8601], ["O", 0.329, 0.6684, 0.6297], ["O", 0.2527, 0.2101, 0.8436], ["O", 0.7461, 0.6643, 0.9111], ["Sc", 0.6511, 0.9923, 0.9362], ["O", 0.7698, 0.8407, 0.7134], ["Nd", 0.2412, 0.7197, 0.9264], ["O", 0.0468, 0.1061, 0.6978], ["O", 0.1129, 0.622, 0.6839], ["Nd", 0.4771, 0.0245, 0.8746], ["O", 0.9859, 0.506, 0.6326], ["O", 0.6577, 0.216, 0.7487], ["O", 0.3624, 0.2724, 0.7022], ["O", 0.0779, 0.8934, 0.8127], ["O", 0.6951, 0.05, 0.6884], ["Nd", 0.4369, 0.1082, 0.7268], ["Sc", 0.989, 0.9199, 0.7266], ["Sc", 0.0396, 0.709, 0.8658], ["O", 0.2675, 0.6762, 0.7759], ["O", 0.4986, 0.4939, 0.9639], ["Sc", 0.2602, 0.772, 0.8136], ["O", 0.3475, 0.2406, 0.7703], ["O", 0.6878, 0.1825, 0.9156], ["O", 0.868, 0.7802, 0.7615], ["O", 0.444, 0.771, 0.8212], ["O", 0.1691, 0.8462, 0.6333], ["O", 0.6967, 0.1215, 0.8464], ["Nd", 0.6188, 0.1299, 0.7975], ["O", 0.7471, 0.5324, 0.6899], ["O", 0.8213, 0.1515, 0.9646], ["Sc", 0.7976, 0.0347, 0.8687], ["O", 0.0482, 0.3836, 0.7231], ["Sc", 0.3992, 0.6727, 0.8607], ["Nd", 0.0428, 0.387, 0.6657], ["O", 0.3508, 0.1915, 0.6299], ["Sc", 0.8126, 0.8264, 0.9399], ["Nd", 0.1748, 0.0521, 0.9271], ["O", 0.5059, 0.4975, 0.6295], ["Nd", 0.8267, 0.9574, 0.6678], ["Sc", 0.6399, 0.1299, 0.6546], ["Nd", 0.9829, 0.3643, 0.8329], ["Sc", 0.4989, 0.6668, 0.645], ["O", 0.3904, 0.8724, 0.7176], ["O", 0.4589, 0.1073, 0.677], ["Nd", 0.537, 0.366, 0.6648], ["O", 0.2214, 0.278, 0.9136], ["O", 0.3003, 0.5537, 0.9023], ["Nd", 0.851, 0.9741, 0.7874], ["O", 0.832, 0.6711, 0.6317], ["O", 0.4989, 0.9774, 0.6295], ["O", 0.9941, 0.4908, 0.961], ["O", 0.3311, 0.6424, 0.963], ["O", 0.5068, 0.0071, 0.9649], ["O", 0.6703, 0.835, 0.6288], ["O", 0.3461, 0.166, 0.9644], ["Sc", 0.3365, 0.4677, 0.9398], ["O", 0.9248, 0.5334, 0.7591], ["Sc", 0.5759, 0.8578, 0.7201], ["Nd", 0.8208, 0.5128, 0.9323], ["Sc", 0.6785, 0.6639, 0.8712], ["Nd", 0.9787, 0.2692, 0.9274], ["Sc", 0.8766, 0.3343, 0.7504], ["O", 0.1852, 0.9293, 0.7428], ["Sc", 0.5179, 0.1732, 0.9417], ["O", 0.8414, 0.6715, 0.8497], ["O", 0.9913, 0.988, 0.9632], ["O", 0.0516, 0.0786, 0.7597], ["Sc", 0.2444, 0.3577, 0.8725], ["O", 0.6276, 0.9159, 0.768], ["O", 0.3678, 0.9915, 0.7993], ["Nd", 0.3298, 0.8257, 0.667], ["O", 0.0054, 0.0101, 0.6316], ["O", 0.6647, 0.8373, 0.9639], ["O", 0.1709, 0.3437, 0.6332], ["O", 0.5928, 0.6036, 0.7909], ["Nd", 0.1983, 0.283, 0.7331], ["O", 0.8321, 0.0043, 0.9141], ["O", 0.998, 0.2518, 0.8753], ["Nd", 0.8512, 0.6181, 0.8009], ["O", 0.6653, 0.34, 0.9652], ["O", 0.0126, 0.5877, 0.9002], ["O", 0.4999, 0.7449, 0.6814]]}, "definitions": "The barrier for holes is the channel's valence edge less the insulator's, and that for electrons is the insulator's conduction edge less the channel's. By our own rule, the glass's valence edge passes over one filled level for every 20 anions, which in oxides usually puts it 0.2 to 0.7 eV under the highest, and with nitrogen can put it further. Its conduction edge passes over up to as many empty levels that are spread over fewer than ten atoms.", "run_times": ["r²SCAN and HSE06 on the channel's crystal in our DFT code (8 atoms): 8 s on 16 vCPUs (Intel Xeon).", "melt, quench and vibrations of the glass with PET-MAD, 6 runs (100 atoms): 2,525 to 7,124 s each on 4 vCPUs (AMD EPYC).", "r²SCAN relaxation of the glass in our DFT code, 6 runs (100 atoms): 123 to 867 s each on 16 vCPUs (AMD EPYC, Intel Xeon).", "levels of the glass in our DFT code, once with HSE06 and twice with dielectric-dependent PBE0, 6 runs (100 atoms): 252 to 1,923 s each on 16 vCPUs (AMD EPYC).", "melt and quench of the insulator on the channel with PET-MAD, 10 runs (275 atoms): 796 to 2,896 s each on 16 vCPUs (AMD EPYC, Intel Xeon).", "r²SCAN relaxation of the stack in our DFT code, 10 runs (371 atoms): 306 to 599 s each on 16 vCPUs (Intel Xeon)."]}